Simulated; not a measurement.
{"film": "amorphous In–Ga–Zn oxide (In:Ga:Zn = 4:2:3)", "defect": "one Cl in place of an O", "series": "Cl atoms in place of O in amorphous In–Ga–Zn oxide (In:Ga:Zn = 4:2:3), from site to site", "method": "Plane-wave PAW DFT in our DFT code, at the one k-point (¼, ¼, ¼) and at the film's own fixed lattice. r²SCAN found the structures, with the middle of a smooth cutoff at 330 eV in the searches and then at 540 eV. HSE06, DD-PBE0 and HISS are single points at those structures, at 510 eV. DD-PBE0 has 1/ε∞ = 0.267 of exact exchange, by the film's calculated ε∞, and HISS is a double range-separated hybrid. An even number of electrons was relaxed without spin, and then tested for a lower magnetic state in r²SCAN, but not in the hybrids. \"HSE06, relaxed\" is no single point, but has each structure converged again in HSE06. At each charge DFT relaxed starting structures about the site. Where a first round of those gave a form of the wanted sort, with an even number of electrons, a learned potential proposed more. The lowest form of that sort was taken, which needn't be the lowest in the cell. Where hops were searched, it then settled, step by step, into any lower minimum that it reaches with its charge kept, either over less than 0.2 eV or, if that minimum is no hop away, by a way no higher than its lowest hop. The film wasn't annealed about it. At +1 it's the ion Cl⁻ at the chosen O's site, or within 2.5 Å of it. At −1, r²SCAN searched for a form that traps two further electrons on metals, of which one lies within 4.2 Å of that site or of the ion. Where there is none, or the level (+1/−1) lies over the conduction edge, it's a shallow donor as far as this search shows, and any such trap is at most metastable. Its starts had the ion at or beside its site, so that form and level are for an ion that has had no time to diffuse away. Parting into a neutral vacancy and a distant ion is often lower, and is estimated apart, where both were calculated. That adds the vacancy's formation energy to that of the added ion that is its cell's lowest in r²SCAN, with no interaction or barrier. Charge 0 wasn't searched, since all three traps of one electron that we tested gave it to the band in a larger cell. A formation energy has the Fermi level at the same method's conduction edge, counts Cl from ½Cl₂ and O from ½O₂ at rest, and has Kumagai and Oba's correction for a charge's images. A level (q/q′) is the Fermi level at which those charges' lowest forms tie. Unless they say otherwise, levels are counted from the same method's conduction edge in the perfect cell, with its atoms at rest, so a positive one is in the band. The valence edge is that cell's highest filled level, and a level under it means that the holes would rather be in the band. Two charges' forms may lie at different places, and what is calculated from both then includes the energy of that move. The edges are from a 2×2×2 mesh through Γ. Electrons that spread over more than a quarter of the atoms are the band's, and give no value. Atoms' charges and spins, lengths and harmonic wavenumbers are r²SCAN's, the last with all but the defect's own atoms held. A free energy adds the ideal gases, those atoms' modes and an O₂'s spin states, less the chosen O's three modes for each O of the film that those atoms include or replace, and no other change in the film's vibrations or edges. To see whether the glass itself had relaxed, each of r²SCAN's forms was undone and relaxed, which can miss a gain. A form one hop away wasn't, and may include one. It's the end of a hop that was recorded, and others may end lower. In, Ga and Zn count as bonded to O, F or N within 2.65, 2.35 and 2.5 Å, and to Cl within 0.35 more. Two anions are bonded within 2.1 Å, or 2.3 with Cl. A metal's count of O leaves out an added O₂. Its bond to O is broken or made if it passes that length by 0.15 Å on both sides. Coordinates are in Å from the middle of the defect's anions, or from the O that has most of a lone hole, as are a form's distances to the chosen site and to other forms. The film's change leaves out any atom that is added or taken out, with its bonds.", "film's_making": "The film is modelled by 6 cubic, periodic and stoichiometric cells of 168 atoms, with no surface and no hydrogen of their own. A learned potential cooled each from a melt, at 10 K/ps from 1,900 to 700 K, at no pressure. 2 more of this film's cells were dropped for beginning to crystallise. r²SCAN relaxed the cells to zero pressure, though a cube keeps a shear stress of about 1 GPa, and aged them: it put a vacancy (neutral, and +2) or a proton at each O, or a hydride beside each metal atom, relaxed, undid that and relaxed again, and kept any form that was over 0.04 eV lower with no O–O or metal–metal bond. A wider search can still find lower ones. A sputtered or ALD film isn't made so, and its structure may differ.", "known_errors": "At 30 sites of ten such defects in three compositions, r²SCAN's search was repeated with up to twice the starts and other random shakes. Of their 55 forms, 51 kept their energy within 0.05 eV. The other four differed by 0.3 to 0.5 eV (20 to 35% of r²SCAN's mean gap), two each way, so a search can miss a lower form. The two that fell were among the five traps beside F or Cl, so the level (+1/−1) may well be too high, there by 0.15 eV. In cells four times as large, relaxed again in r²SCAN at the lower cutoff and with no new search, 55 formation energies moved by 0.13 eV, and 39 levels by 0.12 (root mean squares; both about 9% of that gap). Those of charged added O, of two holes and of two trapped electrons moved by up to 0.5. At the same structures, 16 r²SCAN levels differed in VASP by 0.04 eV, and 47 formation energies by 0.08 (root mean squares; 3 and 6% of that gap). At 15 sites this defect's formation energy at +1 was higher there, by 0.13 eV (9%) on average, for a reason that we haven't traced. From each method's conduction edge, 27 two-electron levels of added O, and of N, F or Cl in an O's place, lay on average 0.60 eV higher in r²SCAN than in the RPA with G₀W₀'s edge, and 0.42 higher in HSE06 (20 and 14% of G₀W₀'s gap). DD-PBE0's and HISS's differed from the RPA's by 2 and 4% of it (root mean squares).", "lab_check": "No energy or level of this defect in an amorphous film was compared with a measurement, so those and their trends with composition are unchecked. In crystals, the enthalpies of making ZnCl₂, GaCl₃ and InCl₃ from their metals' oxides and Cl₂, with O₂ given off, were compared with measured ones, at 298 K and with r²SCAN's harmonic modes. HSE06's were 0.06 eV off for each Cl (a root mean square; 25% of these small enthalpies), within our bar of 0.2 eV, r²SCAN's 28%, DD-PBE0's 24% and HISS's 9%. HSE06's changes between metals were off by 12% of the measured changes, within our bar of 50%. None has dispersion, which would lower these open crystals, so errors may cancel there. HSE06's gap of amorphous InGaZnO₄ is 21% under measured ones, and DD-PBE0's and HISS's are 8 to 9% over.", "cell": {"atoms": "In32 Ga16 Zn24 O96", "side_Å": 12.93, "film's_density_g/cm³": 6.04}, "site": "cell 2, site 113 (In3), an O that was chosen at random, apart from its cell's others", "that_O_in_the_perfect_film": {"its_metals_(and_how_many_O_each_has)": "In at 2.05 Å (5 O), In at 2.10 Å (5 O), In at 2.11 Å (6 O)", "Bader_charge_e": -1.29, "electron's_potential_energy_over_the_mean_at_O_eV": 0.27, "atoms_within_3.5_Å_of_it_xyz": "O 0.00 0.00 0.00; In -0.29 2.00 0.35; In -0.05 -1.13 1.77; In 0.35 -0.81 -1.92; O 1.41 -2.30 -0.68; O 2.06 -0.75 1.89; O -2.27 -1.04 1.61; O -1.51 -1.76 -1.87; Ga 2.69 -1.39 0.30; Zn -2.51 -1.79 -0.17; O -2.04 2.14 -0.90; O 1.80 2.46 0.55; O 0.38 2.94 -1.55; O -1.26 0.62 -3.08; O 1.88 0.40 -2.82; O 3.35 -0.12 -0.81; In 2.54 1.91 -1.35"}, "cell's_gap_eV": {"r²SCAN": 1.25, "HSE06": 2.36, "DD-PBE0": 3.23, "HISS": 3.31, "HSE06, relaxed": 2.39}, "calculated_static_permittivity_in_the_correction": 13.1, "charges": [{"charge": "+1", "starting_structures": "25", "it_is": "a chloride ion", "its_anions": [{"atom": "Cl", "its_metals_(and_how_many_O_each_has)": "In at 2.60 Å (5 O), In at 2.64 Å (5 O), Zn at 2.68 Å (5 O), In at 2.69 Å (4 O)", "Bader_charge_e": -0.66}], "from_the_chosen_site_Å": 0.38, "film's_change": {"furthest_move": "Zn by 1.37 Å", "move_over_0.5_Å": "3 Zn, 10 O, 3 In and 2 Ga", "bonds_broken": "1 In–O, 2 Ga–O and 2 Zn–O", "bonds_made": "4 In–O, 3 Ga–O and 3 Zn–O"}, "atoms_within_3.5_Å_xyz": "Cl 0.00 0.00 0.00; In 0.10 2.59 0.24; In 0.58 -0.97 -2.39; Zn -1.76 -2.01 -0.13; In 0.68 -1.61 2.04; O -2.02 -1.36 1.74; O 1.58 -2.34 -1.08; O -1.70 2.34 -1.05; O 2.54 -0.95 1.52; O 2.16 2.22 0.31; O -1.24 -1.97 -2.09; O -0.16 -3.21 0.90; O -0.83 2.57 2.04; Ga 2.99 -1.60 -0.14; O -1.03 0.51 -3.20", "its_own_atoms'_wavenumbers_cm⁻¹": [258, 199, 156], "formation_energy_eV": {"r²SCAN": 1.05, "HSE06": 1.4, "DD-PBE0": 1.76, "HISS": 1.96, "HSE06, relaxed": 1.44}, "of_which_the_images'_correction_in_r²SCAN_eV": 0.06, "to_add_for_a_free_energy_eV": {"against": "1 bar of Cl₂ and 0.2 bar of O₂"}}, {"charge": "−1", "starting_structures": "50, of which 43 shared their charge with a band, or had no bond to hold it", "it_is": "a chloride ion, with two electrons trapped near it", "its_anions": [{"atom": "Cl", "its_metals_(and_how_many_O_each_has)": "In at 2.56 Å (4 O), In at 2.56 Å (5 O), In at 2.60 Å (5 O)", "Bader_charge_e": -0.66}], "trapped_electrons": {"of_the_highest_filled_level": "In with 4 O has 24% (and gains 0.72 e), Ga with 4 O has 9% (and gains 0.27 e)", "closest_of_those_metals": "In–Ga at 2.80 Å, against 3.07 in the perfect film"}, "from_the_chosen_site_Å": 0.38, "film's_change": {"furthest_move": "Ga by 1.27 Å", "move_over_0.5_Å": "1 Ga, 3 Zn, 4 O and 1 In", "bonds_broken": "2 In–O, 3 Ga–O and 3 Zn–O", "bonds_made": "1 In–O, 2 Ga–O and 4 Zn–O"}, "atoms_within_3.5_Å_xyz": "Cl 0.00 0.00 0.00; In 0.28 -1.61 1.97; In 0.68 -1.23 -2.14; In 0.12 2.56 0.46; O -1.99 -1.44 1.65; O -0.90 -2.39 -1.70; O 2.15 2.17 0.39; Zn -2.21 -2.16 -0.22; O 2.30 -1.03 1.81; O -1.66 2.56 -0.76; O 1.70 -2.57 -0.74; O -1.10 0.37 -3.01; O -0.87 2.29 2.21; O 0.74 2.75 -1.86; Ga 2.98 -1.68 0.23; Ga -0.90 2.18 -2.51", "its_own_atoms'_wavenumbers_cm⁻¹": [270, 235, 142], "trapped_electrons'_Kohn–Sham_level_from_the_conduction_edge_eV": {"r²SCAN": 0.19, "HSE06": -0.2, "DD-PBE0": -0.92, "HISS": -0.53, "HSE06, relaxed": -0.47}, "formation_energy_eV": {"r²SCAN": 3.36, "HSE06": 3.33, "DD-PBE0": 3.0, "HISS": 3.38, "HSE06, relaxed": 3.26}, "of_which_the_images'_correction_in_r²SCAN_eV": 0.07, "to_add_for_a_free_energy_eV": {"against": "1 bar of Cl₂ and 0.2 bar of O₂"}}], "between_the_charges'_forms_in_r²SCAN_Å": {"+1 and −1": 0.3}, "levels_from_the_conduction_edge_eV": {"(+1/−1)": {"r²SCAN": 1.15, "HSE06": 0.96, "DD-PBE0": 0.62, "HISS": 0.71, "HSE06, relaxed": 0.91}}, "stablest_of_these_charges_at_the_conduction_edge,_before_any_hop": {"r²SCAN": "+1", "HSE06": "+1", "DD-PBE0": "+1", "HISS": "+1", "HSE06, relaxed": "+1"}, "those_methods_agree_on_it": true, "formation_energy_of_this_site's_bare_vacancy,_before_any_settling_elsewhere,_by_charge_eV": {"+2": {"r²SCAN": 3.24, "HSE06": 3.52, "DD-PBE0": 4.31, "HISS": 4.81, "HSE06, relaxed": 3.58}, "0": {"r²SCAN": 3.29, "HSE06": 3.08, "DD-PBE0": 3.13, "HISS": 3.49, "HSE06, relaxed": 3.07}}, "energy_of_filling_it_from_½Cl₂,_with_electrons_at_the_conduction_edge_eV": {"from charge 0 to +1": {"r²SCAN": -2.24, "HSE06": -1.68, "DD-PBE0": -1.37, "HISS": -1.54, "HSE06, relaxed": -1.63}, "from charge +2 to +1": {"r²SCAN": -2.19, "HSE06": -2.12, "DD-PBE0": -2.55, "HISS": -2.86, "HSE06, relaxed": -2.14}}, "if_it_parts_into_that_vacancy_and_a_distant_ion": {"added_ions_compared_in_this_cell": 1, "formation_energy_of_the_lowest_at_−1_eV": {"r²SCAN": -0.54, "HSE06": -0.43, "DD-PBE0": -0.84, "HISS": -0.96, "HSE06, relaxed": -0.47}, "its_sum_with_the_neutral_vacancy's_eV": {"r²SCAN": 2.75, "HSE06": 2.65, "DD-PBE0": 2.29, "HISS": 2.54, "HSE06, relaxed": 2.6}, "that_sum_over_the_searched_form_at_−1_eV": {"r²SCAN": -0.61, "HSE06": -0.68, "DD-PBE0": -0.71, "HISS": -0.84, "HSE06, relaxed": -0.66}, "level_(+1/−1)_with_that_sum,_from_the_conduction_edge_eV": {"r²SCAN": 0.85, "HSE06": 0.62, "DD-PBE0": 0.27, "HISS": 0.29, "HSE06, relaxed": 0.58}}, "notes": ["At charge +1, this is the form into which it settled while its hops were searched, 0.34 eV under the first search's lowest in r²SCAN. ", "At charge +1, the film doesn't go back once the defect is undone, but in r²SCAN stays 0.15 eV over where it began.", "At charge −1, in r²SCAN and HSE06, the highest filled level lies over the conduction edge or within 0.3 eV of it, so in a larger cell the band may take its electrons.", "At charge −1, the film doesn't go back once the defect is undone, but in r²SCAN stays 0.45 eV over where it began.", "In r²SCAN, HSE06, DD-PBE0, HISS and relaxed HSE06 it's a shallow donor here, unless the ion can leave its site behind, and this form at −1 is at most metastable."], "note_on_the_runs": "A run of rough relaxations has up to four, with the time of all and the steps of the longest.", "run_times": ["rough r²SCAN relaxations of a search, in our DFT code, 38 runs (168 atoms): 114 to 2,113 s each on 4 vCPUs (AMD EPYC, Intel Xeon).", "relaxations with a learned potential, and not DFT (168 atoms): 6 s on one shared H100.", "r²SCAN relaxation and single point, in our DFT code, 6 runs (168 atoms): 162 to 457 s each on 8 vCPUs (AMD EPYC, Intel Xeon).", "single points in HSE06, DD-PBE0, HISS, with the search for lower states, in our DFT code, 3 runs (168 atoms): 43 to 70 s each on one H100.", "HSE06 relaxation and single point, in our DFT code, 3 runs (168 atoms): 24 to 39 s each on one H100.", "r²SCAN force constants by finite differences, in our DFT code, 4 runs (168 atoms): 164 to 408 s each on 8 vCPUs (AMD EPYC, Intel Xeon).", "the molecule Cl₂ in each method, with its modes, in our DFT code (2 atoms): 168 s on 8 vCPUs (AMD EPYC).", "the molecule O₂ in each method, in our DFT code (2 atoms): 291 s on 8 vCPUs (AMD EPYC).", "rough r²SCAN relaxations of a search, in our DFT code (168 atoms): 41 s on 8 vCPUs (AMD EPYC).", "single points in HSE06, DD-PBE0, HISS, with the search for lower states, in our DFT code (168 atoms): 38 s on one H200.", "HSE06 relaxation and single point, in our DFT code (168 atoms): 31 s on one H200.", "single points in r²SCAN, HSE06, DD-PBE0, HISS, with the search for lower states, in our DFT code (168 atoms): 125 s on one H200.", "single points in HSE06, with the search for lower states, in our DFT code (168 atoms): 36 s on one H200."]}